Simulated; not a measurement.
{"film": "amorphous InGaZnO₄ of low density (5.24 g/cm³)", "atoms_in_a_cell": {"In": 24, "Ga": 24, "Zn": 24, "O": 96}, "method": "Plane-wave PAW calculations in our DFT code, on periodic amorphous cells of about 72 metal atoms, which a learned potential quenched and r²SCAN relaxed. The other methods are single points there, and the nuclei are at rest. DD-PBE0 has 1/ε∞ of exact exchange, and HISS is a double range-separated hybrid. DD-RSH-CAM has Thomas and Fermi's range here, counting the d shells, which isn't fitted to ε(q) as the published method's is. In the gaps that share is 0.307 and that range 1.26 Å⁻¹, while for ε∞ DD-PBE0's share is 1.11 over r²SCAN's ε∞ of the cell. The structures are from the one k-point (¼, ¼, ¼), and the levels and masses from a 2×2×2 mesh that includes Γ. Permittivities are by perturbation theory, with the field on a shifted 2×2×2 mesh. The middle of the smooth cutoff is at 540 eV, or 510 in the hybrids and 570 in TASK, and the ageing's trials were at 330.", "film's_making": "The film is modelled by 8 cubic, periodic and stoichiometric cells of 168 atoms, with no surface and no hydrogen of their own. A learned potential cooled each from a melt, at 10 K/ps from 1,900 to 700 K, in a swollen box that it then released, which left it less dense, with wider voids. r²SCAN relaxed the cells to zero pressure, though a cube keeps a shear stress of about 1 GPa, and aged them: it put a vacancy (neutral, and +2) or a proton at each O, or a hydride beside each metal atom, relaxed, undid that and relaxed again, and kept any form that was over 0.04 eV lower with no O–O or metal–metal bond. A wider search can still find lower ones. A sputtered or ALD film isn't made so, and its structure may differ.", "definitions": "The gap is from the highest filled level to the lowest empty one. The former is a localised tail state, so it isn't a Tauc gap. An edge's zero is the electrostatic potential within 0.5 Å of the O nuclei, less the free atom's, as a mean. It depends on the PAW datasets, so only changes between films in one method mean anything. Those aren't band offsets, since the zero moves with O's neighbours, as a core level does. The mass is the mean of three at the conduction band's minimum, with no carriers. The ions' part is harmonic and at fixed strain, and one soft mode can raise it greatly, so a film's is its cells' median. A metal atom is bonded to each O within 2.65 Å for In, 2.4 for Ga and 2.5 for Zn. The number of atoms that a state is spread over is the inverse of the sum of their shares' squares. Bragg strength is the mean of the three largest |⟨exp(ik·r)⟩|², and crystal-like atoms are counted by Steinhardt's q₆, each for the more ordered of the cations and the anions. A cell that passed 0.35 or 25% was dropped.", "known_errors": "In one cell of InGaZnO₄, Γ alone gave gaps within 0.05 eV (1.1%) of this mesh's in r²SCAN, TASK, HSE06, PBE0, DD-RSH-CAM and G₀W₀, and finer meshes raised r²SCAN's ε∞ by 0.4%. G₀W₀'s gap there, at Γ, was 21% wider from HSE06 than from r²SCAN. Before any ageing, eight cells of InGaZnO₄ that were three times as large had mean gaps at Γ 11 ± 4% narrower in r²SCAN and 7 ± 2% in HSE06 than eight of this size (with standard errors). So the gap isn't converged in size, probably since a larger cell holds a deeper tail state. In r²SCAN those cells were 1.3 ± 0.8% denser, and their mean bonds 0.1 to 0.2% longer. For ten cells drawn at random across the films, r²SCAN in VASP (at 600 eV, with its own PAW datasets) gave gaps at Γ 1.2 to 2.7% narrower than our DFT code's, and pressures of 0.8 to 1.1 GPa, which our DFT code's stiffnesses turn into 0.8 to 1.2% more volume. With harder datasets, at 750 eV and Γ alone, one of them had −0.6 GPa.", "lab_check": "Against measured films, r²SCAN's densities of InGaZnO₄, In₂O₃ and Ga₂O₃ were 2.3% off and the peaks of six bond lengths 0.9% (root mean squares), within our bars of 5 and 2%. Ten measured gaps, of eight compositions from In:Ga:Zn 1:0:1 to Ga₂O₃, were compared with the nearest of ours. On average HSE06's were 21% too narrow, which misses our bar of 15%, r²SCAN's 56%, TASK's 25% and those of G₀W₀ on r²SCAN 6%, while HISS's were 8% too wide, DD-PBE0's 9% and DD-RSH-CAM's 34%. A measured gap is an extrapolated onset, which leaves out the tail states that set these. HSE06's changes with composition were off by 18% of the measured changes (0.14 eV), within our bar of 50%. With no bar set, for InGaZnO₄ and Ga₂O₃ the root of DD-PBE0's ε∞ was 3 to 5% under the refractive index at 620 to 980 nm, and that ε∞ with the ions' part was 1 and 10% over the static permittivity. The masses and edges weren't checked.", "network_in_r²SCAN": {"percent_of_atoms_by_their_number_of_bonds": {"In": {"4": 8, "5": 66, "6": 26, "7": 1}, "Ga": {"4": 89, "5": 11}, "Zn": {"3": 7, "4": 83, "5": 10}, "O": {"2": 0, "3": 66, "4": 33}}, "bonds'_quartiles_Å": {"In–O": [2.087, 2.137, 2.202], "Ga–O": [1.827, 1.85, 1.88], "Zn–O": [1.931, 1.976, 2.038]}, "percent_of_linked_polyhedra_that_share": {"a corner": 82, "an edge": 18, "a face": 0}, "radius_of_a_cell's_widest_void_to_the_nuclei_Å": 3.2, "Bragg_strength": 0.17, "percent_of_crystal-like_atoms": 1, "mean_Bader_charges_e": {"In": 1.93, "Ga": 1.94, "Zn": 1.31, "O": -1.3}}, "edge_states_in_HSE06": {"highest_filled": {"atoms_that_it_is_spread_over": 10, "percent_on": {"In": 2, "Ga": 1, "Zn": 13, "O": 84}}, "lowest_empty": {"atoms_that_it_is_spread_over": 140, "percent_on": {"In": 23, "Ga": 11, "Zn": 14, "O": 52}}}, "warnings_on_these_values": ["permittivities: soft_polar_mode (in 8 of 8 cells)"], "values": {"gap, in eV": {"mean": {"r²SCAN": 1.39, "TASK": 2.39, "HSE06": 2.52, "HISS": 3.4, "DD-PBE0": 3.78, "DD-RSH-CAM": 4.56, "G₀W₀ on r²SCAN": 3.08}, "standard_deviation_over_cells": {"r²SCAN": 0.11, "TASK": 0.14, "HSE06": 0.11, "HISS": 0.12, "DD-PBE0": 0.11, "DD-RSH-CAM": 0.11, "G₀W₀ on r²SCAN": 0.12}}, "valence edge against a reference at the O atoms, in eV": {"mean": {"r²SCAN": -10.1, "TASK": -10.58, "HSE06": -10.94, "HISS": -11.94, "DD-PBE0": -11.76, "DD-RSH-CAM": -12.59}, "standard_deviation_over_cells": {"r²SCAN": 0.12, "TASK": 0.13, "HSE06": 0.11, "HISS": 0.11, "DD-PBE0": 0.11, "DD-RSH-CAM": 0.1}}, "conduction edge against a reference at the O atoms, in eV": {"mean": {"r²SCAN": -8.7, "TASK": -8.19, "HSE06": -8.41, "HISS": -8.54, "DD-PBE0": -7.99, "DD-RSH-CAM": -8.02}, "standard_deviation_over_cells": {"r²SCAN": 0.04, "TASK": 0.04, "HSE06": 0.04, "HISS": 0.04, "DD-PBE0": 0.04, "DD-RSH-CAM": 0.04}}, "electron's effective mass, in m₀": {"mean": {"r²SCAN": 0.273, "TASK": 0.339, "HSE06": 0.299}, "standard_deviation_over_cells": {"r²SCAN": 0.011, "TASK": 0.017, "HSE06": 0.012}}, "optical permittivity ε∞": {"mean": {"r²SCAN": 3.68, "DD-PBE0": 3.26}, "standard_deviation_over_cells": {"r²SCAN": 0.1, "DD-PBE0": 0.1}}, "ions' part of the static permittivity": {"median": {"r²SCAN": 6.8}, "standard_deviation_over_cells": {"r²SCAN": 0.6}}, "density, in g/cm³": {"mean": {"r²SCAN": 5.24}, "standard_deviation_over_cells": {"r²SCAN": 0.18}}, "mean In–O bond, in Å": {"mean": {"r²SCAN": 2.161}, "standard_deviation_over_cells": {"r²SCAN": 0.007}}, "mean Ga–O bond, in Å": {"mean": {"r²SCAN": 1.864}, "standard_deviation_over_cells": {"r²SCAN": 0.01}}, "mean Zn–O bond, in Å": {"mean": {"r²SCAN": 1.995}, "standard_deviation_over_cells": {"r²SCAN": 0.013}}, "mean number of bonds of In": {"mean": {"r²SCAN": 5.18}, "standard_deviation_over_cells": {"r²SCAN": 0.09}}, "mean number of bonds of Ga": {"mean": {"r²SCAN": 4.11}, "standard_deviation_over_cells": {"r²SCAN": 0.07}}, "mean number of bonds of Zn": {"mean": {"r²SCAN": 4.03}, "standard_deviation_over_cells": {"r²SCAN": 0.12}}, "mean number of bonds of O": {"mean": {"r²SCAN": 3.33}, "standard_deviation_over_cells": {"r²SCAN": 0.05}}}, "ageing_in_r²SCAN": {"trials": 5871, "of_which_lowered_the_cell": 102, "lower_forms_taken": 73, "each_cell's_fall_in_energy_eV": [0.6, 3.36, 0.78, 2.75, 5.39, 1.1, 0.74, 1.94], "like_trials_afterwards_at_random_sites": 192, "falls_of_over_0.04_eV_in_those": [0.14]}, "note_on_the_runs": "A run of the ageing, or of its test, holds dozens to hundreds of relaxations, of which only the longest gives the steps and atoms below. A figure in a warning there is one run's.", "run_times": ["anneals by molecular dynamics, and relaxations with a learned potential, and not DFT, 7 runs (168 atoms): 190 to 1,215 s each on one shared H100.", "r²SCAN relaxation of the atoms and the volume, in our DFT code, 26 runs (168 atoms): 9 to 17 s each on one H200.", "r²SCAN relaxations that age the cell, in our DFT code, 24 runs (167 to 169 atoms): 16 to 1,223 s each on one H200.", "permittivities by perturbation theory, in r²SCAN and then DD-PBE0, in our DFT code, 8 runs (168 atoms): 179 to 214 s each on one H200.", "single points in r²SCAN, TASK, HSE06, HISS, DD-PBE0, DD-RSH-CAM, with the search for lower states, in our DFT code, 8 runs (168 atoms): 193 to 227 s each on one H200.", "G₀W₀ on r²SCAN, in our DFT code, 8 runs (168 atoms): 45 to 50 s each on one H200.", "effective masses by perturbation theory, in r²SCAN, TASK and HSE06, in our DFT code, 8 runs (168 atoms): 23 to 34 s each on one H200.", "r²SCAN relaxations that test the cell's ageing, in our DFT code, 8 runs (167 atoms): 85 to 107 s each on one H200."]}